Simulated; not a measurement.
{"material": "amorphous SiO₂/largely crystalline HfO₂ with an oxide layer of 75% Th and 25% Ba", "family": "dipole layers between amorphous silica and largely crystalline hafnia", "design": {"dopant": "Th", "codopant": "Ba", "share": 25}, "added_cations_1e14_per_cm2": {"Ba": 1.81, "Th": 5.44}, "method": "Learned potentials made this structure. NEP89 quenched the two films, and PET-MAD relaxed them, and then, with every mass set to 25 u, melted the middle of the stack at 5000 K, held it at 3200 K for 4.5 ps, cooled it to 1400 K in 9 ps and then to 100 K, and relaxed it. r²SCAN at 500 eV (PAW, Γ point, dipole correction) then relaxed it for up to 12 steps, towards 0.12 eV/Å. Atoms tagged 0 stayed where the potentials put them, and those tagged 2 moved as one body. The undoped stacks' and crystalline oxides' values were calculated beforehand in the DFT code, with the same PAW files. A threshold shift is the vacuum step of a blank, which is the same stack with a layer of HfO₂, less this stack's.", "check_against_measurements": "This method missed its check: for six elements, differences between mean shifts were 0.32 V off, where 0.25 was allowed and predicting no change gives 0.44. That supports a large change's direction, and not its size. The other quantities are unchecked. No measured shift was compared for Ba. No measured shift was compared for Th.", "limits": "There is no silicon channel, gate metal or fixed charge, and the layer was put at the interface by hand. The potentials have no explicit long-range electrostatics. PET-MAD's energies favour large dipoles more than r²SCAN's do, so it probably exaggerates differences between layers. The slab's free faces can set its gap. The melt's height is fixed by an assumed volume for each oxide, which the added thickness mostly repeats.", "note": "This is one small glass. Its step scatters from glass to glass by 0.6 to 1.2 V, depending on the layer, so only the mean of many is a prediction. A state's shares are as the DFT code divides it among the atoms, and another division would give other shares.", "zero_of_the_shifts": "The blank only adds HfO₂ to HfO₂, which should shift nothing, yet its vacuum step lies 0.26 ± 0.05 V from that of the stack with no layer, for an unknown cause. So the zero of these shifts is unsure by about that much, and those from the blank were mostly more negative than the measured ones.", "threshold_shift_of_all_cells_V": {"mean": -0.793, "standard_error": 0.072, "cells": 128, "mean_from_the_stack_with_no_layer": -0.529}, "r2SCAN": {"vacuum_step_hafnia_less_silica_eV": -0.492, "slab_gap_eV": 3.745, "highest_filled_state_shares": {"O": 0.83, "Si": 0.01, "Hf": 0.01, "Th": 0.15, "Ba": 0.0}, "lowest_empty_state_shares": {"O": 0.39, "Si": 0.11, "Hf": 0.0, "Th": 0.49, "Ba": 0.01}, "threshold_shift_V": -0.534, "largest_force_left_eV_per_angstrom": 0.048, "dopants": {"Ba": {"effective_coordination_number": 5.32, "oxygen_bond_angstrom": 2.728, "share_of_its_oxygens_on_Si": 0.58, "share_of_its_oxygens_on_Hf": 0.5}, "Th": {"effective_coordination_number": 5.73, "oxygen_bond_angstrom": 2.329, "share_of_its_oxygens_on_Si": 0.48, "share_of_its_oxygens_on_Hf": 0.58}}, "Si_O_Si_bridges": 40, "oxygens_on_one_Si": 16, "O_O_bonds": 0}, "structure_from_the_learned_potentials": {"cell_angstrom": [10.5, 10.5, 30.0], "elements": "O Si O Si O O O O O O Si O Si O O O O Si O Si O O O Si O O Si O O O O Si Si Si O O Si O Si O O O O O O O Si Si Si O Si O Si Si O Si O O O O Si O Si Si O O O O O O Si O O Hf O O O O O O O Hf O O Hf O O Hf Hf Hf Hf O O O O O Hf O O O O O Hf O Hf Hf Hf O Hf O Hf Hf O O O Hf O Hf Hf O O O O Hf O O O O O O Hf O O Hf O O Hf O O Hf Hf O O O Th O Th Ba O Th O O Ba O O O O Th O O O Th Th O O O", "tags": "1000110001011011010110111001100111110001110011100010011110000100000001001121121222111222111222112121122121211221121121122122122221122211211222111111111111111111111111", "positions_angstrom": [[1.276, 7.889, 20.744], [8.499, 0.38, 6.662], [6.005, 5.307, 8.254], [9.253, 5.872, 7.197], [8.843, 10.473, 13.799], [6.96, 1.636, 14.85], [2.183, 1.842, 8.443], [8.112, 10.235, 8.105], [0.698, 2.908, 6.522], [6.335, 8.916, 9.53], [9.8, 2.844, 7.369], [10.279, 5.802, 10.435], [0.983, 1.911, 9.559], [5.594, 0.103, 7.636], [4.994, 6.794, 10.419], [9.319, 2.568, 14.138], [1.512, 9.627, 8.111], [6.336, 7.807, 10.715], [10.091, 1.973, 8.706], [9.407, 7.129, 10.041], [6.787, 3.439, 10.258], [7.318, 10.379, 5.65], [6.525, 0.919, 10.026], [4.04, 5.498, 10.903], [5.981, 8.299, 12.222], [7.854, 5.862, 6.365], [1.434, 7.113, 6.348], [1.64, 9.326, 12.335], [7.696, 1.771, 12.223], [1.994, 0.681, 6.082], [9.397, 4.352, 7.736], [1.139, 9.413, 10.807], [8.212, 1.466, 13.74], [4.629, 9.738, 15.365], [1.812, 6.881, 13.779], [2.503, 8.634, 10.114], [5.011, 2.874, 6.447], [5.503, 6.865, 6.147], [4.252, 7.87, 6.154], [7.915, 7.226, 10.761], [2.406, 5.707, 10.631], [0.977, 0.539, 10.473], [9.069, 6.907, 8.46], [4.816, 9.271, 5.439], [10.321, 8.482, 10.402], [4.383, 4.234, 9.974], [1.012, 4.878, 10.972], [2.5, 8.381, 8.503], [2.096, 2.129, 6.838], [8.59, 2.023, 6.64], [6.491, 2.076, 11.181], [5.71, 4.23, 5.866], [5.738, 3.947, 9.13], [0.531, 5.893, 13.771], [9.554, 6.608, 13.621], [7.072, 1.905, 16.53], [1.083, 3.317, 10.42], [1.685, 7.072, 7.967], [0.053, 6.23, 6.229], [9.991, 10.393, 6.356], [1.025, 9.971, 6.581], [0.789, 4.776, 12.57], [6.66, 10.376, 8.817], [6.28, 5.552, 6.653], [3.852, 8.416, 7.621], [5.303, 1.534, 5.565], [3.381, 3.003, 6.413], [5.571, 2.79, 7.992], [1.128, 8.597, 5.753], [3.118, 2.935, 15.613], [5.718, 0.02, 6.012], [2.946, 6.941, 5.662], [1.286, 0.096, 20.912], [6.682, 6.723, 16.935], [6.506, 9.27, 22.741], [10.285, 8.091, 18.692], [1.294, 5.359, 20.936], [6.503, 4.023, 22.743], [4.92, 5.669, 16.862], [8.256, 3.697, 24.554], [8.256, 8.948, 24.554], [4.754, 5.137, 23.036], [2.795, 5.348, 18.855], [10.296, 0.172, 18.874], [10.129, 1.392, 20.42], [10.004, 9.271, 22.738], [1.262, 1.254, 24.501], [8.254, 10.386, 23.028], [1.215, 4.065, 19.377], [3.006, 1.508, 20.427], [6.504, 6.8, 20.416], [10.008, 1.296, 22.547], [4.756, 1.254, 24.501], [3.002, 4.024, 22.743], [3.726, 8.482, 14.792], [8.281, 0.55, 20.8], [4.756, 10.384, 23.029], [4.633, 0.11, 20.9], [1.253, 3.694, 24.561], [2.711, 2.718, 18.526], [8.026, 8.347, 16.456], [6.505, 6.547, 22.552], [3.004, 7.8, 24.133], [8.326, 5.361, 20.776], [3.004, 2.548, 24.128], [3.161, 1.286, 16.865], [10.005, 2.55, 24.129], [6.573, 4.11, 14.095], [1.292, 9.286, 19.278], [1.25, 8.948, 24.555], [1.255, 5.135, 23.036], [9.981, 6.804, 20.362], [4.751, 7.937, 20.592], [3.007, 1.301, 22.541], [8.222, 7.923, 20.365], [4.662, 9.356, 19.087], [4.75, 3.695, 24.557], [3.036, 6.715, 20.415], [8.41, 4.347, 18.692], [10.008, 4.02, 22.742], [8.248, 1.258, 24.498], [4.654, 2.627, 20.389], [1.261, 6.507, 24.505], [1.254, 10.387, 23.028], [6.263, 0.106, 19.01], [3.009, 6.55, 22.549], [3.003, 9.275, 22.746], [10.004, 6.546, 22.551], [8.257, 6.506, 24.507], [10.244, 5.412, 18.877], [6.378, 1.44, 20.448], [6.503, 1.297, 22.542], [4.756, 8.944, 24.554], [6.506, 7.798, 24.133], [4.025, 0.66, 14.841], [7.936, 3.263, 16.839], [10.005, 7.803, 24.13], [4.756, 5.417, 20.78], [2.926, 8.08, 18.753], [6.503, 2.549, 24.126], [8.257, 5.136, 23.034], [4.755, 6.504, 24.511], [6.647, 5.548, 18.817], [7.017, 2.996, 19.4], [8.531, 4.667, 14.953], [4.126, 5.58, 12.511], [4.854, 2.93, 14.227], [2.47, 6.566, 16.476], [6.969, 6.546, 14.921], [4.834, 4.095, 18.577], [4.413, 9.88, 16.975], [2.972, 0.178, 18.884], [1.013, 1.049, 14.059], [8.36, 5.65, 17.05], [6.102, 9.438, 14.856], [6.202, 8.025, 18.504], [1.567, 0.465, 16.357], [7.864, 8.388, 14.122], [7.902, 0.676, 17.067], [9.882, 2.956, 19.178], [1.336, 2.642, 20.789], [3.488, 7.85, 12.736], [8.301, 9.473, 18.396], [5.497, 2.277, 16.884], [5.146, 2.197, 12.059], [0.408, 5.11, 15.176]]}, "structure_after_r2SCAN": {"cell_angstrom": [10.5, 10.5, 30.0], "elements": "O Si O Si O O O O O O Si O Si O O O O Si O Si O O O Si O O Si O O O O Si Si Si O O Si O Si O O O O O O O Si Si Si O Si O Si Si O Si O O O O Si O Si Si O O O O O O Si O O Hf O O O O O O O Hf O O Hf O O Hf Hf Hf Hf O O O O O Hf O O O O O Hf O Hf Hf Hf O Hf O Hf Hf O O O Hf O Hf Hf O O O O Hf O O O O O O Hf O O Hf O O Hf O O Hf Hf O O O Th O Th Ba O Th O O Ba O O O O Th O O O Th Th O O O", "tags": "1000110001011011010110111001100111110001110011100010011110000100000001001121121222111222111222112121122121211221121121122122122221122211211222111111111111111111111111", "positions_angstrom": [[1.599, 8.138, 20.4], [8.499, 0.38, 6.662], [6.005, 5.307, 8.254], [9.253, 5.872, 7.197], [9.099, 10.625, 13.631], [7.164, 1.835, 14.602], [2.183, 1.842, 8.443], [8.112, 10.235, 8.105], [0.698, 2.908, 6.522], [6.351, 8.892, 9.46], [9.8, 2.844, 7.369], [10.32, 5.799, 10.391], [0.985, 1.924, 9.552], [5.594, 0.103, 7.636], [5.037, 6.782, 10.361], [9.535, 2.718, 13.892], [1.512, 9.627, 8.111], [6.378, 7.791, 10.639], [10.091, 1.973, 8.706], [9.452, 7.13, 10.033], [6.861, 3.469, 10.183], [7.318, 10.379, 5.65], [6.529, 0.92, 10.002], [4.063, 5.502, 10.858], [6.012, 8.361, 12.101], [7.854, 5.862, 6.365], [1.434, 7.113, 6.348], [1.711, 9.405, 12.313], [7.897, 1.815, 12.02], [1.994, 0.681, 6.082], [9.397, 4.352, 7.736], [1.163, 9.442, 10.811], [8.43, 1.599, 13.542], [4.888, 9.938, 15.106], [2.01, 6.983, 13.668], [2.524, 8.653, 10.104], [5.011, 2.874, 6.447], [5.503, 6.865, 6.147], [4.252, 7.87, 6.154], [7.957, 7.236, 10.745], [2.457, 5.735, 10.508], [0.982, 0.553, 10.451], [9.069, 6.907, 8.46], [4.816, 9.271, 5.439], [10.356, 8.486, 10.409], [4.394, 4.206, 9.976], [1.082, 4.906, 10.902], [2.5, 8.381, 8.503], [2.096, 2.129, 6.838], [8.59, 2.023, 6.64], [6.603, 2.113, 11.113], [5.71, 4.23, 5.866], [5.738, 3.947, 9.13], [0.722, 6.018, 13.646], [9.785, 6.755, 13.364], [7.296, 2.083, 16.263], [1.113, 3.341, 10.378], [1.685, 7.072, 7.967], [0.053, 6.23, 6.229], [9.991, 10.393, 6.356], [1.025, 9.971, 6.581], [0.972, 4.841, 12.505], [6.66, 10.376, 8.817], [6.28, 5.552, 6.653], [3.852, 8.416, 7.621], [5.303, 1.534, 5.565], [3.381, 3.003, 6.413], [5.571, 2.79, 7.992], [1.128, 8.597, 5.753], [3.221, 3.056, 15.408], [5.718, 0.02, 6.012], [2.946, 6.941, 5.662], [1.61, 0.325, 20.582], [6.934, 6.896, 16.652], [6.834, 9.511, 22.423], [10.637, 8.296, 18.323], [1.588, 5.601, 20.621], [6.832, 4.264, 22.424], [5.191, 5.804, 16.56], [8.584, 3.938, 24.235], [8.584, 9.189, 24.236], [5.082, 5.378, 22.718], [3.109, 5.55, 18.585], [10.578, 0.381, 18.576], [10.441, 1.607, 20.108], [10.333, 9.512, 22.42], [1.59, 1.496, 24.183], [8.582, 10.627, 22.71], [1.509, 4.272, 19.088], [3.318, 1.738, 20.136], [6.833, 7.02, 20.105], [10.336, 1.538, 22.229], [5.084, 1.496, 24.182], [3.33, 4.265, 22.425], [3.964, 8.651, 14.635], [8.607, 0.771, 20.508], [5.084, 10.626, 22.711], [4.969, 0.335, 20.598], [1.581, 3.936, 24.243], [3.006, 2.911, 18.267], [8.279, 8.516, 16.125], [6.833, 6.788, 22.233], [3.332, 8.042, 23.815], [8.651, 5.588, 20.454], [3.332, 2.789, 23.81], [3.434, 1.427, 16.646], [10.333, 2.792, 23.811], [6.78, 4.269, 13.737], [1.618, 9.532, 18.913], [1.579, 9.189, 24.237], [1.583, 5.376, 22.718], [10.326, 7.034, 20.021], [5.084, 8.16, 20.309], [3.336, 1.542, 22.223], [8.56, 8.137, 20.009], [5.01, 9.573, 18.812], [5.079, 3.936, 24.239], [3.358, 6.955, 20.108], [8.709, 4.563, 18.392], [10.336, 4.261, 22.424], [8.576, 1.499, 24.18], [4.98, 2.833, 20.086], [1.589, 6.748, 24.187], [1.582, 10.628, 22.71], [6.628, 0.288, 18.725], [3.338, 6.792, 22.23], [3.332, 9.516, 22.428], [10.333, 6.788, 22.233], [8.585, 6.748, 24.188], [10.559, 5.628, 18.544], [6.713, 1.645, 20.139], [6.831, 1.538, 22.224], [5.084, 9.186, 24.236], [6.834, 8.04, 23.815], [4.207, 0.834, 14.608], [8.124, 3.465, 16.548], [10.333, 8.044, 23.812], [5.076, 5.644, 20.475], [3.274, 8.296, 18.451], [6.831, 2.791, 23.808], [8.585, 5.378, 22.715], [5.083, 6.745, 24.192], [6.933, 5.748, 18.521], [7.34, 3.203, 19.105], [8.695, 4.808, 14.656], [4.172, 5.562, 12.453], [4.997, 3.184, 14.049], [2.628, 6.774, 16.299], [7.167, 6.714, 14.639], [5.123, 4.302, 18.315], [4.778, 10.098, 16.719], [3.328, 0.388, 18.617], [1.196, 1.168, 14.01], [8.616, 5.839, 16.735], [6.336, 9.687, 14.517], [6.526, 8.225, 18.207], [1.864, 0.456, 16.277], [8.071, 8.543, 13.86], [8.199, 0.887, 16.758], [10.184, 3.174, 18.878], [1.636, 2.874, 20.507], [3.64, 7.97, 12.608], [8.626, 9.66, 18.055], [5.716, 2.439, 16.63], [5.276, 2.231, 11.994], [0.551, 5.275, 15.055]]}, "run_times": ["melt and quench of 2 cells with the learned potential PET-MAD, 64 runs (166 atoms): 2,287 to 4,981 s each on 4 vCPUs (AMD EPYC, Intel Xeon).", "r²SCAN relaxation, 128 runs (166 atoms): 161 to 1,592 s each on 16 vCPUs (AMD EPYC, Intel Xeon).", "HSE06 single point, 4 runs (166 atoms): 442 to 631 s each on 16 vCPUs (AMD EPYC)."]}